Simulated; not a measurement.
{"formula": "Mg6CrS8", "space_group": "Fm-3m", "property": "plasma frequency and Fermi velocity", "method": {"name": "r²SCAN", "program": "The DFT code and BoltzTraP2 26.3.1", "known_error": "In our tests on 28 metals, its plasma frequencies missed the measured ones by 13% in the median and were mostly too high, most of all in the magnets Fe and FeSn, at 1.7 and 2.6 times the measured."}, "notes": ["BoltzTraP2 interpolated the bands from 35 irreducible k-points. The sums over the Fermi surface are at 300 K, without spin–orbit coupling. The plasma frequency is Drude's, unscreened. All electrons are taken to have one mean free path λ, which isn't calculated. Correlations that make electrons heavier are left out.", "These are the figures of the magnetic order that is given, and can change much with that order.", "The remaining notes are on the crystal's structure and ground state.", "Without a U, r²SCAN can turn an insulating sulfide or selenide with moments into a metal, as r²SCAN did GaV₄S₈ in our tests, though most such metals had no gap in HSE06 either.", "r²SCAN can give a metal moments that are too large, or that the real one lacks, and can choose the wrong order."], "caution": "The crystal's structure or ground state is in some doubt; see the notes after the results.", "values": {"plasma_frequency_eV": 1.36, "rms_fermi_velocity_1e5_m_per_s": 1.37, "resistivity_times_mean_free_path_1e-16_ohm_m2": 39.0, "spin_polarisation_of_current_percent": 26}, "structure": {"cell": {"a": 10.315}, "sites": [["Mg", "24d", 0, 0.25, 0.25], ["Cr", "4a", 0, 0, 0], ["S", "8c", 0.25, 0.25, 0.25], ["S", "24e", 0.2359, 0, 0]], "relaxed_in": "r²SCAN", "starting_structure": "a calculated one from the Alexandria database"}, "ground_state": {"method": "r²SCAN", "program": "dft", "energy_above_hull_meV_per_atom": 71, "magnetic_order": "ferromagnetic", "kind_of_order_is_decided_in_this_method": false}, "notes_on_the_results": {"notes": ["The mean plasma frequency is 1.08 eV for the majority spin and 0.83 eV for the minority spin, which add in squares. In these sums the two spins have 0.55 and 0.14 states per eV and atom, with root-mean-square velocities of 1.22 and 1.83 × 10⁵ m/s. With one relaxation time, the current's spin polarisation is 26%, in favour of the majority spin.", "The remaining notes are on the crystal's structure and ground state.", "The magnetic order is undecided, since the lowest states are too close to rank with confidence.", "The ground state's Fermi level lies about 0.2 eV below a gap of about 2.1 eV, with 1 hole between them for every 15 atoms."]}, "run_times": {"this_property": ["r²SCAN single point with band energies, 3 runs (15 atoms, 8×8×8 k-mesh, spin-polarised): from 13 s (bands at 20 k-points) to 36 s (bands at 320 k-points) on 16 vCPUs (AMD EPYC), summing to 62 s.", "BoltzTraP2, band interpolation and Boltzmann transport, 2 runs (15 atoms, 9 bands): 3 s (20 irreducible k-points) and 3 s (35 irreducible k-points) on 4 vCPUs (AMD EPYC).", "Together these used 17 vCPU-minutes."]}}